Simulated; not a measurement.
{"formula": "CaMgSi2O6", "space_group": "C2/c", "property": "point defect", "of": {"defect": "Mn on Mg's site"}, "method": {"name": "r²SCAN supercell at one k-point, searched from several starting structures in PBEsol, corrected for its size, and set against HSE06's band edges", "program": "VASP 6.6.1, with our DFT code for the band edges and the permittivity, and pydefect 0.10.1 for the correction", "known_error": "Twenty-nine levels of Ti to Cu, nearly all in tetrahedral semiconductors, were 0.2 eV from measured ones on average, but both in gaps of over 3.5 eV were 0.8 too high; formation energies were 0.5 eV off for Schottky and Frenkel pairs, nearly all in halides, and a like calculation of neutral oxygen vacancies was 0.8 eV off."}, "notes": ["Charges from +3 to −1 were calculated, in a supercell of 60 atoms whose images lie 9.6 Å apart. There, at one mean-value k-point, away from Γ, VASP relaxed 30 defect structures with PBEsol, and then, with r²SCAN, the best at each charge that the defect held. A relaxation stops, often at its first step in the second functional, once it is predicted to gain under 4 meV more in the first or 8 meV in the second, and that gain is counted. One that runs out of steps may have up to 50 meV left. The size correction (after Kumagai and Oba) uses a static permittivity of 6.0 to 7.0 by axis.", "The remaining notes are on the crystal's structure and ground state.", "The gap in r²SCAN is typically 20 to 30% too narrow, by our tests."], "caution": "Some of these results are doubtful; see the notes after them.", "values": {"host_band_gap_eV": 6.5, "stable_charges": [2, 1, 0], "further_charges_may_be_stable": true, "transition_levels": [{"charges": "+2/+1", "above_valence_band_eV": 0.62, "below_conduction_band_eV": 5.89}, {"charges": "+1/0", "above_valence_band_eV": 2.52, "below_conduction_band_eV": 3.98}], "formation_energy_with_fermi_level_at_valence_band_top_eV": {"+2": -3.48, "+1": -2.87, "0": -0.34, "-1": 6.47}, "formation_energy_with_fermi_level_in_mid_gap_eV": -0.34, "growth_for_these_energies": {"favours_the_defect": "most", "chemical_potentials_from_elements_at_0_K_eV": {"Mn": 0.0, "Mg": -2.35}, "in_equilibrium_with": ["the phases into which the crystal would decompose, in its place", "solid CaSiO₃ from the Materials Project", "solid Ca₃Mg₅Si₈O₂₄ from the Materials Project", "solid MgMnSi₂O₆ from the Materials Project"]}, "unpaired_electrons": {"+2": 3, "+1": 4, "0": 5}, "capture_of_a_carrier": {"charge_before": 1, "captures": "electron", "zero_phonon_line_eV": 3.98, "relaxation_energy_eV": 1.44, "mean_phonon_energy_meV": 77, "huang_rhys_factor": 18.6, "classical_barrier_to_nonradiative_capture_eV": 1.12, "emission_peak_if_radiative_eV": 2.54, "emission_width_at_300_K_eV": 0.83}}, "structure": {"cell": {"a": 10.012, "b": 9.699, "c": 5.505, "beta": 110.84}, "sites": [["Ca", "4e", 0, 0.107, 0.25], ["Mg", "4e", 0, 0.7601, 0.25], ["Si", "8f", 0.1996, 0.417, 0.1987], ["O", "8f", 0.1143, 0.2751, 0.1114], ["O", "8f", 0.1272, 0.096, 0.6861], ["O", "8f", 0.1547, 0.4882, 0.4315]], "relaxed_in": "r²SCAN", "starting_structure": "a calculated one from the Materials Project"}, "ground_state": {"method": "r²SCAN", "program": "our DFT code", "energy_above_hull_meV_per_atom": 80, "magnetic_order": "none"}, "notes_on_the_results": {"notes": ["Its formation energy is below zero at every Fermi level, so either the crystal takes up this defect in bulk, or a competing phase that would limit it isn't listed.", "Aligned by the mean electrostatic potential, HSE06's valence-band top lies 0.84 eV below r²SCAN's, and its conduction-band bottom 0.30 eV above r²SCAN's, whose gap is 5.36 eV with the supercell's settings. Unless it is said below, a deep level stays put while those edges move, so its depth changes by that edge's shift.", "No negative state was found to be stable in the gap (though the crossing (0/−1) lies only 0.31 eV inside the conduction band).", "At a charge of +2, with three unpaired electrons and 93% of the atoms' spin on one Mn, it has 4 O at 1.85 Å, where Mg had 4 O at 1.94 to 2.00 Å, and lies 0.3 Å off the site. At a charge of +1, with four unpaired electrons and 97% of the atoms' spin on one Mn, it has 4 O at 1.87 to 2.00 Å, where Mg had 4 O at 1.94 to 2.00 Å. At a charge of 0, with five unpaired electrons and 96% of the atoms' spin on one Mn, it has 4 O at 1.98 to 2.12 Å, where Mg had 4 O at 1.94 to 2.00 Å.", "These energies put the crystal 65 meV per atom above its competing phases of other formulas, so it is taken as level with them, which narrows the chemical potentials' range or fixes them.", "At a charge of +1 the defect can capture an electron from the conduction-band bottom, which frees 3.98 eV. The atoms then move, by 3.8 amu^½ Å in mass-weighted distance, and give 1.44 eV to phonons, so the emission peaks at 2.54 eV. Of that relaxation, 0.48 eV is the correction for the cell's size, mostly for the ions' polarisation beyond it. The motion and its forces are only those within the cell. By the forces that set off that motion, the phonons' mean energy is 77 meV, and so the Huang–Rhys factor is 19. That makes the band 0.79 eV wide at half its height in the cold, and 0.83 eV at 300 K. The two states' parabolas cross 1.1 eV up, which is the classical barrier to capture without light. Any error in HSE06's gap passes into these energies. Stiff modes rule the phonons' mean energy, so the Huang–Rhys factor is a lower bound. This isn't the light of a transition within Mn's own d or f shells, which wasn't calculated. In our tests in GaN, this method's emission peaks were 0.15 to 0.9 eV too low.", "Where Mn has a partly filled d or f shell, its levels are less sure, since r²SCAN misplaces such a shell. At a charge of +3 a state with four unpaired electrons lay lowest in PBEsol, but had some of its charge in a band. So the one that was kept, with two unpaired electrons, may be an excited state, and that charge more stable than it seems.", "With the Fermi level at the valence-band top, the formation energy is −2.45 eV at a charge of +3. By these runs that charge is never stable, and in a larger cell the defect may not keep it.", "O₂ is taken as no richer than at 1000 K and 1 bar, and all else is at 0 K. With the Fermi level less than 2.87 eV above the valence-band top its energy is below zero, so it would form until it had pushed the Fermi level back. No growth is in equilibrium with so unstable a crystal. Its own atoms' chemical potentials are on average 0.06 eV higher than those that are used, and one element's may be many times that, which would shift the formation energies, but not the levels.", "The level (+2/+1) lies inside r²SCAN's own valence band, and would leave the gap if it moved with that edge to HSE06's. By this method, the last hole at a charge of +2 is bound hardly more deeply, if at all, than one that traps itself in the perfect crystal, which gains 1.01 eV with its self-interaction avoided. So it may belong or pass to the host, and that charge may not be stable. Only the nearest neighbours are listed, so longer bonds may be left out. HSE06 often makes so wide a gap too narrow, by a few tenths of an eV or, in the widest, by over 2 eV, so levels may lie further from one edge or both than is given, and one just inside the true gap may be missed. The edges' error also passes into the formation energies of charged states, and of those with a shallow or localised carrier.", "The remaining notes are on the crystal's structure and ground state.", "The crystal lies 80 meV per atom above another structure of this formula, a measured one (COD 1000007) in space group C2/c too but with its atoms arranged differently."]}, "run_times": {"this_property": ["Our DFT code, r²SCAN single point (20 atoms, 36 k-points): 12 s on 4 vCPUs (AMD EPYC).", "Our DFT code, HSE06 single point with band energies (20 atoms, 24 k-points, bands at 1 k-point): 49 s on 16 vCPUs (AMD EPYC).", "Our DFT code, r²SCAN single point with band energies (20 atoms, 75 k-points, bands at 4 k-points): 17 s on 4 vCPUs (AMD EPYC).", "Our DFT code, r²SCAN DFPT Γ-point phonons, permittivity and Born charges with their ground state (20 atoms, 36 k-points, further k-points of its own for the field's response): 26 s on 16 vCPUs (AMD EPYC).", "pydefect, finite-size charge corrections, 31 runs: 2 to 4 s each on 4 vCPUs (AMD EPYC), summing to 75 s.", "Its runs, timed or not, include those on the perfect crystal, and any on an element, but not those behind its hull of competing phases."]}}